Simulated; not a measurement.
{"material": "amorphous B₁O₀.₃₃N₀.₇₈ on 4H-SiC", "family": "amorphous insulators on GaN and silicon carbide", "design": {"channel": "4H-SiC", "host": "B", "guest": null, "share": 0.4, "nitrogen": 0.7}, "what": "one cell of amorphous B₁O₀.₃₃N₀.₇₈", "formula": "B71N55O24", "method": "Quenched from the melt with the learned potential PET-MAD, which also gave the vibrations, and relaxed with its cell in r²SCAN (our DFT code). The gap with vibrations is from one snapshot, so its difference from the gap at rest is noisy. A gap is at Γ. It passes over one filled level for every 20 anions, and up to as many empty ones that are spread over fewer than ten atoms. The optical permittivity is from r²SCAN in VASP.", "check_against_measurements": {"summary": "Barriers for holes were compared with 18 photoemission values from three groups, mostly of simple oxides on GaN. A change of insulator within one group's values was 0.63 eV off, against 1.03 eV for predicting no change, but among the metal oxides alone it was hardly better than predicting no change. Barriers for electrons failed the same check (1.6 eV off, no better than no change), and oxynitrides, the interface's own dipole and the other properties are unchecked.", "properties": {"barrier for holes": {"bar": "missed, with an error in a change of 0.63 eV, where 0.5 was allowed and predicting no change gives 1.03", "least_change_taken_as_resolved": "0.65 eV"}}, "failed": {"barrier for electrons": "an error in a change of 1.63 eV, against a bar of 0.50 and 1.60 for predicting no change"}}, "known_limit": "Against 12 measured cases on GaN and SiC, ten of this method's conduction edges were within about 0.8 eV, as often high as low. MgO's was about 3 eV too low, and that of an oxide of Al and Ti 1.5 eV too high. So a change in the barrier for electrons between insulators was no better than predicting none.", "caveats": ["By our own rule, a cell is partly crystallised if its cations' strongest Bragg peak is over half a perfect crystal's. Glassy ones have 0.15 to 0.4 of it, and some lie between.", "The hybrid's gaps of these glasses can miss those of real films by about 2 eV either way. Silica's is 9.9 eV against a measured 8.9 (Afanas'ev and Stesmans, 2000), and MgO's barriers on GaN are 2.3 eV for holes and 0.1 for electrons, against a measured 1.2 and 2.8 (Supardan and colleagues, 2019)."], "quench_ps": 14.4, "partly_crystallised": false, "density_g_cm3": 1.727, "optical_permittivity_zz": 2.88, "gap_ev": {"r2scan": 3.665, "hse06": 4.524, "dielectric_dependent_pbe0": 6.152, "dielectric_dependent_pbe0_with_vibrations": 6.246}, "cations": {"B": {"anions_around": 2.915, "median_bond_angstrom": 1.436}}, "largest_force_left_ev_angstrom": 0.046, "structure_from_learned_potential": {"lattice_angstrom": [[12.231, 0.0, 0.0], [0.0, 12.231, 0.0], [0.0, 0.0, 12.231]], "sites_fractional": [["N", 0.0167, 0.0148, 0.2787], ["N", 0.6122, 0.5355, 0.5634], ["B", 0.9698, 0.2454, 0.1318], ["O", 0.9888, 0.3032, 0.2312], ["B", 0.3938, 0.9358, 0.9916], ["N", 0.8504, 0.6707, 0.667], ["N", 0.8368, 0.1157, 0.3341], ["N", 0.5397, 0.0862, 0.5294], ["N", 0.516, 0.7303, 0.3325], ["N", 0.7314, 0.0056, 0.0662], ["B", 0.2801, 0.721, 0.4651], ["B", 0.0392, 0.8241, 0.7091], ["O", 0.1807, 0.2852, 0.8344], ["B", 0.4154, 0.8002, 0.321], ["N", 0.8161, 0.7428, 0.9306], ["B", 0.1246, 0.3791, 0.8505], ["B", 0.943, 0.4731, 0.8386], ["B", 0.4859, 0.4683, 0.2826], ["B", 0.0295, 0.1179, 0.724], ["N", 0.9845, 0.7485, 0.993], ["B", 0.0644, 0.5863, 0.2186], ["B", 0.8312, 0.0441, 0.4288], ["B", 0.9109, 0.6731, 0.9324], ["B", 0.9301, 0.5708, 0.3743], ["O", 0.6193, 0.7462, 0.9361], ["N", 0.4186, 0.8808, 0.2352], ["B", 0.6372, 0.0998, 0.4636], ["B", 0.5188, 0.9237, 0.1955], ["B", 0.134, 0.1544, 0.0372], ["B", 0.1113, 0.6908, 0.6146], ["N", 0.1474, 0.0719, 0.1242], ["N", 0.5645, 0.5417, 0.2233], ["N", 0.7074, 0.259, 0.9572], ["N", 0.2709, 0.4902, 0.6283], ["B", 0.872, 0.396, 0.6533], ["B", 0.6781, 0.2259, 0.8611], ["B", 0.6188, 0.5477, 0.8084], ["O", 0.0347, 0.617, 0.5801], ["O", 0.7305, 0.4343, 0.4371], ["B", 0.5617, 0.5177, 0.1159], ["B", 0.6534, 0.2591, 0.6767], ["B", 0.0398, 0.7473, 0.3276], ["B", 0.1501, 0.2107, 0.5671], ["N", 0.2263, 0.1092, 0.9654], ["N", 0.7159, 0.6046, 0.8207], ["N", 0.3183, 0.9587, 0.0781], ["O", 0.1883, 0.3183, 0.5713], ["N", 0.0036, 0.6348, 0.3116], ["B", 0.6429, 0.9777, 0.1301], ["B", 0.9933, 0.3183, 0.9796], ["N", 0.9188, 0.5831, 0.8625], ["B", 0.4455, 0.1548, 0.5146], ["O", 0.1461, 0.7672, 0.3199], ["B", 0.8127, 0.9857, 0.0052], ["B", 0.2438, 0.5114, 0.7368], ["O", 0.5364, 0.0216, 0.1364], ["B", 0.7985, 0.2892, 0.0059], ["B", 0.5407, 0.0181, 0.6253], ["B", 0.5777, 0.7075, 0.4277], ["N", 0.9603, 0.0674, 0.785], ["N", 0.6523, 0.3354, 0.594], ["N", 0.8579, 0.3395, 0.5623], ["N", 0.4986, 0.3625, 0.3263], ["N", 0.0601, 0.2431, 0.0393], ["B", 0.4611, 0.9727, 0.8065], ["N", 0.505, 0.575, 0.8459], ["O", 0.71, 0.7965, 0.7453], ["B", 0.985, 0.9399, 0.3661], ["O", 0.9679, 0.8283, 0.3529], ["O", 0.78, 0.3069, 0.2955], ["B", 0.2372, 0.0379, 0.0577], ["B", 0.9223, 0.9052, 0.5522], ["O", 0.3559, 0.5059, 0.9667], ["B", 0.4072, 0.332, 0.4022], ["B", 0.8956, 0.8227, 0.961], ["B", 0.5394, 0.6274, 0.5871], ["B", 0.2829, 0.5244, 0.8889], ["B", 0.2596, 0.3975, 0.5492], ["N", 0.6446, 0.1882, 0.3797], ["N", 0.4537, 0.0289, 0.7038], ["N", 0.1883, 0.7479, 0.5413], ["N", 0.292, 0.1363, 0.7725], ["B", 0.0556, 0.706, 0.066], ["N", 0.319, 0.7999, 0.3881], ["B", 0.7513, 0.3616, 0.5317], ["B", 0.1536, 0.0366, 0.4624], ["N", 0.9053, 0.4606, 0.329], ["N", 0.8935, 0.319, 0.0469], ["O", 0.3654, 0.1649, 0.5918], ["N", 0.3316, 0.4068, 0.4526], ["B", 0.3011, 0.0857, 0.8794], ["B", 0.7274, 0.9501, 0.5762], ["N", 0.6499, 0.1942, 0.7599], ["B", 0.545, 0.254, 0.3659], ["B", 0.7958, 0.7767, 0.6681], ["N", 0.6309, 0.9457, 0.6436], ["N", 0.3857, 0.9998, 0.8925], ["O", 0.4679, 0.8494, 0.9973], ["O", 0.6136, 0.451, 0.7458], ["N", 0.3273, 0.6103, 0.4759], ["N", 0.5496, 0.4834, 0.018], ["N", 0.156, 0.9255, 0.447], ["O", 0.1029, 0.7319, 0.7207], ["B", 0.9501, 0.9669, 0.8379], ["B", 0.3166, 0.9264, 0.1912], ["N", 0.1907, 0.477, 0.8338], ["N", 0.8173, 0.873, 0.5983], ["B", 0.3687, 0.1087, 0.6889], ["N", 0.5464, 0.8901, 0.8197], ["O", 0.9249, 0.1423, 0.1555], ["N", 0.4391, 0.6119, 0.6509], ["B", 0.9295, 0.0954, 0.2556], ["B", 0.6296, 0.8768, 0.7374], ["O", 0.0694, 0.474, 0.2131], ["N", 0.445, 0.2233, 0.4229], ["B", 0.8319, 0.5867, 0.7671], ["B", 0.9214, 0.6328, 0.5739], ["N", 0.6549, 0.6239, 0.3879], ["B", 0.8111, 0.3993, 0.3453], ["B", 0.3463, 0.575, 0.5858], ["B", 0.7542, 0.2014, 0.3307], ["N", 0.8942, 0.9423, 0.9417], ["B", 0.9902, 0.4095, 0.2556], ["O", 0.3917, 0.5267, 0.307], ["B", 0.4285, 0.5974, 0.765], ["B", 0.1238, 0.0094, 0.2199], ["N", 0.0264, 0.8643, 0.5972], ["B", 0.6695, 0.5351, 0.4591], ["B", 0.5462, 0.8273, 0.9198], ["B", 0.4704, 0.523, 0.9468], ["O", 0.9944, 0.8701, 0.7983], ["N", 0.0139, 0.387, 0.8858], ["N", 0.1112, 0.6477, 0.1329], ["N", 0.7314, 0.0339, 0.4913], ["O", 0.627, 0.8861, 0.2], ["O", 0.3154, 0.5937, 0.7956], ["B", 0.7127, 0.7098, 0.8831], ["N", 0.1521, 0.1402, 0.4796], ["N", 0.2184, 0.9405, 0.2542], ["B", 0.3439, 0.5171, 0.4071], ["O", 0.5517, 0.7247, 0.535], ["B", 0.6195, 0.4439, 0.6372], ["B", 0.1951, 0.2031, 0.7623], ["O", 0.8795, 0.603, 0.4737], ["N", 0.1104, 0.1793, 0.6784], ["B", 0.1263, 0.8493, 0.531], ["B", 0.2131, 0.8627, 0.3481], ["N", 0.8737, 0.4614, 0.7403], ["N", 0.9231, 0.9798, 0.4605], ["B", 0.5782, 0.6357, 0.2947]]}, "structure_after_r2scan": {"lattice_angstrom": [[12.044, 0.187, 0.333], [0.187, 11.884, -0.047], [0.333, -0.047, 12.924]], "sites_fractional": [["N", 0.0157, 0.0168, 0.2821], ["N", 0.6212, 0.541, 0.5694], ["B", 0.9554, 0.2368, 0.1221], ["O", 0.9702, 0.3095, 0.2071], ["B", 0.3863, 0.9131, 0.9846], ["N", 0.8632, 0.6632, 0.659], ["N", 0.8303, 0.1121, 0.338], ["N", 0.5317, 0.0813, 0.5412], ["N", 0.5273, 0.7347, 0.333], ["N", 0.7325, 0.0132, 0.0584], ["B", 0.2975, 0.7382, 0.4699], ["B", 0.0407, 0.8337, 0.6987], ["O", 0.1962, 0.2821, 0.8416], ["B", 0.4242, 0.8026, 0.3153], ["N", 0.8371, 0.7396, 0.9162], ["B", 0.1326, 0.3776, 0.8565], ["B", 0.9516, 0.4608, 0.8272], ["B", 0.4813, 0.4672, 0.2964], ["B", 0.0191, 0.1328, 0.7329], ["N", 0.0096, 0.7429, 0.9649], ["B", 0.0499, 0.5991, 0.2102], ["B", 0.8292, 0.0448, 0.4319], ["B", 0.9362, 0.6685, 0.9072], ["B", 0.9352, 0.5657, 0.3746], ["O", 0.6395, 0.7488, 0.9349], ["N", 0.4208, 0.8677, 0.2214], ["B", 0.6302, 0.0962, 0.4745], ["B", 0.5192, 0.9135, 0.1774], ["B", 0.1203, 0.1349, 0.0344], ["B", 0.1228, 0.6991, 0.6032], ["N", 0.1385, 0.0598, 0.1229], ["N", 0.5635, 0.5339, 0.232], ["N", 0.6891, 0.2599, 0.9438], ["N", 0.2706, 0.5125, 0.6399], ["B", 0.8828, 0.38, 0.6511], ["B", 0.6643, 0.2244, 0.8533], ["B", 0.6271, 0.5524, 0.8065], ["O", 0.0523, 0.6245, 0.5616], ["O", 0.7376, 0.4269, 0.4469], ["B", 0.5503, 0.5357, 0.1275], ["B", 0.6508, 0.2571, 0.6773], ["B", 0.0498, 0.745, 0.3366], ["B", 0.1449, 0.2272, 0.5858], ["N", 0.2069, 0.0794, 0.9622], ["N", 0.73, 0.6009, 0.8179], ["N", 0.3125, 0.9376, 0.0732], ["O", 0.1831, 0.3374, 0.5933], ["N", 0.0107, 0.6318, 0.3153], ["B", 0.6413, 0.9763, 0.1154], ["B", 0.9837, 0.3039, 0.9705], ["N", 0.9395, 0.5775, 0.8386], ["B", 0.4342, 0.1522, 0.5325], ["O", 0.1578, 0.7629, 0.3344], ["B", 0.819, 0.9898, 0.0015], ["B", 0.246, 0.5256, 0.7463], ["O", 0.5291, 0.0131, 0.1186], ["B", 0.7808, 0.2847, 0.9901], ["B", 0.5346, 0.0074, 0.6295], ["B", 0.5769, 0.7063, 0.4272], ["N", 0.946, 0.0827, 0.7912], ["N", 0.6567, 0.3341, 0.5986], ["N", 0.8665, 0.3301, 0.5621], ["N", 0.4897, 0.3604, 0.3436], ["N", 0.0469, 0.2286, 0.0325], ["B", 0.4527, 0.951, 0.803], ["N", 0.5104, 0.5859, 0.8466], ["O", 0.7232, 0.7947, 0.7405], ["B", 0.9878, 0.9444, 0.3695], ["O", 0.9741, 0.8297, 0.3592], ["O", 0.7683, 0.3062, 0.3014], ["B", 0.2263, 0.0163, 0.0545], ["B", 0.9278, 0.9136, 0.5507], ["O", 0.3545, 0.5206, 0.9638], ["B", 0.3973, 0.3363, 0.4222], ["B", 0.9129, 0.8209, 0.9468], ["B", 0.5444, 0.6369, 0.5899], ["B", 0.2851, 0.5323, 0.889], ["B", 0.2545, 0.417, 0.566], ["N", 0.6361, 0.1844, 0.3935], ["N", 0.4434, 0.0086, 0.7057], ["N", 0.2017, 0.7661, 0.5413], ["N", 0.2722, 0.1079, 0.777], ["B", 0.0584, 0.712, 0.0536], ["N", 0.3302, 0.8113, 0.3871], ["B", 0.7593, 0.3533, 0.536], ["B", 0.1508, 0.0546, 0.4671], ["N", 0.8997, 0.4611, 0.3235], ["N", 0.8758, 0.3084, 0.0298], ["O", 0.3506, 0.1555, 0.6086], ["N", 0.3243, 0.4202, 0.4702], ["B", 0.282, 0.0558, 0.8769], ["B", 0.7286, 0.9458, 0.5765], ["N", 0.6371, 0.1942, 0.7578], ["B", 0.5351, 0.2516, 0.3849], ["B", 0.8075, 0.7731, 0.6627], ["N", 0.6306, 0.9374, 0.6439], ["N", 0.3715, 0.9712, 0.8873], ["O", 0.4692, 0.8309, 0.988], ["O", 0.6189, 0.4571, 0.7428], ["N", 0.3478, 0.626, 0.4925], ["N", 0.5383, 0.5311, 0.0303], ["N", 0.161, 0.9412, 0.4433], ["O", 0.1027, 0.7351, 0.7052], ["B", 0.9482, 0.9752, 0.8348], ["B", 0.3156, 0.9132, 0.1833], ["N", 0.1955, 0.4812, 0.8387], ["N", 0.8243, 0.8706, 0.5933], ["B", 0.354, 0.0884, 0.6955], ["N", 0.5477, 0.8754, 0.8151], ["O", 0.9135, 0.1354, 0.1603], ["N", 0.4458, 0.6252, 0.6606], ["B", 0.9233, 0.0935, 0.2575], ["B", 0.6344, 0.8691, 0.7341], ["O", 0.0378, 0.4893, 0.179], ["N", 0.4345, 0.2254, 0.447], ["B", 0.8463, 0.5798, 0.7567], ["B", 0.9363, 0.6278, 0.5661], ["N", 0.6518, 0.6115, 0.3918], ["B", 0.8079, 0.396, 0.3488], ["B", 0.3526, 0.5938, 0.5992], ["B", 0.7449, 0.1992, 0.3389], ["N", 0.9049, 0.9442, 0.9385], ["B", 0.9711, 0.4179, 0.2324], ["O", 0.3888, 0.5345, 0.325], ["B", 0.4347, 0.6083, 0.7696], ["B", 0.1218, 0.0043, 0.2202], ["N", 0.0328, 0.8821, 0.5957], ["B", 0.6729, 0.53, 0.466], ["B", 0.5531, 0.8167, 0.9127], ["B", 0.4696, 0.5491, 0.95], ["O", 0.9927, 0.8782, 0.7866], ["N", 0.0164, 0.376, 0.8834], ["N", 0.0953, 0.6758, 0.1382], ["N", 0.7289, 0.0322, 0.4969], ["O", 0.6317, 0.8821, 0.1821], ["O", 0.3178, 0.6058, 0.8016], ["B", 0.732, 0.7045, 0.8822], ["N", 0.1421, 0.1573, 0.5002], ["N", 0.2198, 0.9365, 0.2517], ["B", 0.3484, 0.5301, 0.4259], ["O", 0.5495, 0.7303, 0.5291], ["B", 0.6266, 0.4483, 0.6402], ["B", 0.1904, 0.1974, 0.7722], ["O", 0.8914, 0.5927, 0.4757], ["N", 0.1048, 0.1942, 0.6931], ["B", 0.1346, 0.8678, 0.529], ["B", 0.2194, 0.8672, 0.3493], ["N", 0.8842, 0.4458, 0.7356], ["N", 0.9269, 0.9876, 0.4622], ["B", 0.5842, 0.6292, 0.3008]]}, "run_times": ["r²SCAN and HSE06 on the channel's crystal in our DFT code (8 atoms): 8 s on 16 vCPUs (Intel Xeon).", "melt, quench and vibrations of the glass with PET-MAD, 6 runs (150 atoms): 3,141 to 7,347 s each on 4 vCPUs (AMD EPYC).", "r²SCAN relaxation of the glass in our DFT code, 6 runs (150 atoms): 185 to 853 s each on 16 vCPUs (AMD EPYC, Intel Xeon).", "levels of the glass in our DFT code, once with HSE06 and twice with dielectric-dependent PBE0, 6 runs (150 atoms): 237 to 1,122 s each on 16 vCPUs (AMD EPYC, Intel Xeon).", "melt and quench of the insulator on the channel with PET-MAD, 10 runs (320 atoms): 1,036 to 2,466 s each on 16 vCPUs (AMD EPYC).", "r²SCAN relaxation of the stack in our DFT code, 10 runs (416 atoms): 170 to 564 s each on 16 vCPUs (AMD EPYC, Intel Xeon)."]}